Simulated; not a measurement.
{"formula": "NpIn3", "space_group": "Pm-3m", "property": "Bader charges", "method": {"name": "r²SCAN, with Bader's analysis of the density", "program": "our DFT code", "known_error": "In our tests on over 100 crystals, our DFT code's and VASP's mean charges of an element differed by 0.01 e in the median, and by about 0.3 e at most, in perchlorates, where our DFT code's match a calculation with all the electrons."}, "notes": ["A Bader charge is not an oxidation state: in a salt it's usually smaller, and in an alloy it also counts how the atoms share the space.", "Our own script averages the atoms' charges, and gives any maximum of the density on a bond between two like atoms of a non-metal or metalloid to those atoms.", "Electrons between the atoms, as in an electride, count as an atom's unless the density has a maximum there.", "The values leave out spin–orbit coupling.", "The remaining notes are on the crystal's structure and ground state.", "A partly filled 5f shell has several states in r²SCAN, and a calculation can end in one that is up to 0.1 eV per atom above the lowest, with another gap and another ranking of the magnetic orders. In our tests, r²SCAN's volumes for metals with moments on uranium, plutonium or americium ran from 6% too small to 15% too large.", "The ground state's moments on neptunium are the spins alone, without the orbital moments that spin–orbit coupling brings. The real moments on neptunium, and their order, may be quite different, and in many such metals they vanish.", "DFT can miss strong correlation in the 5f bands of neptunium, so the real states at the Fermi level may be quite different.", "r²SCAN can give a metal moments that are too large, or that the real one lacks, and can choose the wrong order."], "caution": "The crystal's structure or ground state is in some doubt; see the notes after the results.", "structure": {"cell": {"a": 4.638}, "sites": [["Np", "1a", 0, 0, 0], ["In", "3c", 0, 0.5, 0.5]], "relaxed_in": "r²SCAN", "starting_structure": "a calculated one from the Materials Project"}, "values": {"mean_charges_e": {"Np": 1.1, "In": -0.37}, "mean_basin_volumes_Å3": {"Np": 23.7, "In": 25.4}}, "ground_state": {"method": "r²SCAN", "program": "our DFT code", "energy_above_hull_meV_per_atom": 0, "magnetic_order": "antiferromagnetic", "kind_of_order_is_decided_in_this_method": false}, "notes_on_the_results": {"notes": ["The remaining notes are on the crystal's structure and ground state.", "Its orders lie further apart than couplings of spins could put them, mostly by their fillings of the 5f orbitals, so the order is in doubt."]}, "run_times": {"this_property": ["Our DFT code, r²SCAN single point with Bader charges (8 atoms, 432 k-points, spin-polarised): 34 s on 4 vCPUs (AMD EPYC)."]}}